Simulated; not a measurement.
{"formula": "CaIrTeO6", "space_group": "P-31c", "property": "Bader charges", "method": {"name": "r²SCAN, with Bader's analysis of the density", "program": "our DFT code", "known_error": "In our tests on over 100 crystals, our DFT code's and VASP's mean charges of an element differed by 0.01 e in the median, and by about 0.3 e at most, in perchlorates, where our DFT code's match a calculation with all the electrons."}, "notes": ["Sites are numbered by element in the order of the structure's list, and are given only where an element's atoms differ by 0.05 e or more.", "A range is over the atoms of one site, which the magnetic order or its distortion makes unlike.", "A Bader charge is not an oxidation state: in a salt it's usually smaller, and in an alloy it also counts how the atoms share the space.", "Our own script averages the atoms' charges, and gives any maximum of the density on a bond between two like atoms of a non-metal or metalloid to those atoms.", "The values leave out spin–orbit coupling.", "The remaining notes are on the crystal's structure and ground state.", "The magnetic orders were compared without spin–orbit coupling, which is strong on Ir, and can change which is lowest.", "r²SCAN can choose the wrong magnetic order, or give one to a crystal that really has none."], "caution": "The crystal's structure or ground state is in some doubt; see the notes after the results.", "structure": {"cell": {"a": 5.228, "c": 9.957}, "sites": [["Ca", "2b", 0, 0, 0], ["Ir", "2c", "1/3", "2/3", 0.25], ["Te", "2d", "2/3", "1/3", 0.25], ["O", "12i", 0.0069, 0.3674, 0.6434]], "relaxed_in": "r²SCAN", "starting_structure": "a calculated one from the Alexandria database"}, "values": {"mean_charges_e": {"Ca": 1.68, "Ir": 1.83, "Te": 3.3, "O": -1.13}, "charges_of_unlike_sites_e": {"O": {"from": -1.16, "to": -1.09}}, "mean_basin_volumes_Å3": {"Ca": 12.3, "Ir": 12.5, "Te": 9.0, "O": 14.0}}, "ground_state": {"method": "r²SCAN", "program": "our DFT code", "energy_above_hull_meV_per_atom": 33, "magnetic_order": "antiferromagnetic", "kind_of_order_is_decided_in_this_method": false}, "notes_on_the_results": {"notes": ["The remaining notes are on the crystal's structure and ground state.", "The magnetic order is undecided, since the lowest states are too close to rank with confidence.", "The gap depends on the order: in r²SCAN and on the same k-points, another state, with a net moment of 1.0 μB per formula unit, has a gap that is 0.12 eV narrower.", "A distortion to a lower symmetry strains the crystal by up to 1.3% and shifts atoms by up to 0.05 Å, which is averaged out in the structure that is given.", "Without a U, the gap in r²SCAN of a compound with moments on an open d shell can be several times too narrow."]}, "run_times": {"this_property": ["Our DFT code, r²SCAN single point with Bader charges (18 atoms, 180 k-points, spin-polarised): 43 s on 16 vCPUs (AMD EPYC)."]}}